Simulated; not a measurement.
{"formula": "BP", "crystal": "BP", "space_group": "F-43m", "property": "how much a point defect lowers the lattice thermal conductivity", "of": {"defect": "Cr on B's site", "site": "4a (0, 0, 0)", "charge": -1, "unpaired_electrons": 0, "guest's_distance_from_that_site_in_r²SCAN_Å": 0.01, "masses_amu": {"Cr": 52.0, "B": 10.8}, "1e20_per_cm3_as_percent_of_the_atoms": 0.12}, "series": ["Defects on B's site in BP, at a charge of −1, as scatterers of heat", "Cr on B's site in BP, at each charge, as a scatterer of heat", "Cr on B's site in different crystals, at a charge of −1, as a scatterer of heat"], "method": {"programs": "VASP 6.6.1 for the forces, phono3py 4.13 for three-phonon scattering and the Boltzmann equation, FourPhonon 1.3 for four-phonon scattering, and our own scripts for the sum over the three lowest branches, isotope scattering (by Tamura's formula), relaxations, force constants and T-matrix", "steps": ["The defect's spin and starting structure were taken from a separate search of ours in VASP, among several structures. By that search's energies in r²SCAN, set against HSE06's band edges, this is its stable charge for Fermi levels from 1.75 to 1.96 eV above the valence-band top, in a gap of 1.96 eV.", "It was relaxed in r²SCAN in supercells of 64 and 216 sites, and from r²SCAN's structure in HSE06 and in PBEsol in 64, each at that method's own lattice constants, in a uniform background charge. Since one k-point can distort a defect in the small supercell, r²SCAN relaxed it there with 4 symmetric ones, and the force that one alone then leaves was taken out of the other two methods' relaxations. Its distances and stretching constants are given for the large supercell in r²SCAN, and for the small one in the other two.", "In each of those, force constants were calculated for the guest and its first neighbours, and for any far-moved or spin-bearing atoms and their neighbours, by moves of ±0.02 Å, with symmetry used for equivalent atoms. In r²SCAN's small supercell that was done for the nearest 17 atoms, out to about the second neighbours, and every method takes the outer ones' part from there. HSE06 and PBEsol take the change from the small supercell to the large one from r²SCAN. Further out, to about 9 Å, the change in the force constants comes from the defect's strain and the pure crystal's third-order constants.", "Each phonon's rate of scattering is the T-matrix's, which holds to all orders for one defect in an endless crystal (after Mingo and others, 2010). It's averaged over the defect's orientations, multiplied by the concentration, and added to the phonon's other rates. A rate that is given for a frequency is a weighted mean over the phonons within about 12% of it, each scaled to it as the fourth power (or within about 20% and as the square, for the pure crystal's). So near a sharp resonance it can be far from the rate at that very frequency. Mass and bonds interfere, so their separate parts don't add up to the whole. A resonance here is a frequency at which one scattering channel's phase shift rises through an odd multiple of π/2, where that channel scatters as strongly as it can. It may be sharp or very broad, and is counted only if the shift goes on by at least 0.1π before it falls back. The shifts are found with the crystal's spectrum smoothed over about 0.2% of its highest frequency, so a resonance that needs a sharper feature of that spectrum, such as a flat band's edge, isn't counted. In 200 tests on coarser grids of frequencies and wavevectors, 96% gave the same result within 3%. In the others the lowest resonance moved by up to 60%, or was found on only one grid.", "The pure crystal was relaxed in each method, at 0 K and with no thermal expansion. HSE06's was relaxed in r²SCAN with the hybrid's change in the forces and stress added, as found in a supercell of 64 atoms.", "Its harmonic force constants come from moving each atom by ±0.02 Å, in r²SCAN in a supercell of 216 atoms. HSE06's and PBEsol's are those, plus the method's own difference from r²SCAN in 64 atoms. Each supercell has one k-point, away from Γ, and a cutoff of 420 eV. The dipoles' long-range part has VASP's Born charges in PBEsol, and the electronic permittivity in r²SCAN from our DFT code.", "Its third- and fourth-order constants were fitted to the forces in small, randomly shaken supercells, in r²SCAN and in PBEsol. HSE06 has no fit of its own. It takes r²SCAN's, with the third order multiplied by 1.04, the ratio of the two methods' cubic forces in one shaken supercell.", "The conductivity is the lattice's alone, with three-phonon, four-phonon and natural isotope scattering, and is a mean over directions unless one is named. Relaxation times were summed over a mesh of 29,791 wavevectors, except in the three lowest branches, which our own script summed over 6,000 distinct ones that crowd towards Γ. There the three- and four-phonon rates are interpolated, with the three-phonon ones near Γ calculated on meshes two and four times as fine. For longer waves than were calculated, both are taken to fall as the square of the frequency. What the full solution of the Boltzmann equation adds to the relaxation times' result was taken from a mesh of 9,261 wavevectors, and the tunnelling between branches was added."], "known_error": "This method missed our pass mark against measurements at 300 K. For 11 impurities that give few free carriers, r²SCAN's added thermal resistivity is typically off by a factor of 1.6, either way, where the mark was 1.5. The worst three are off by 2.5 to 3, and the conductivity itself typically by 22%. Of 21 pairs of their samples that differ clearly, 15 are in the right order. A twelfth impurity gave no result. It's much worse for dopants that give free carriers. For five in Si, 3C-SiC and GaN, the measured added resistivity is typically four times r²SCAN's, and can be far more, probably because the carriers' own scattering is left out. So these values aren't those of a crystal with that many free carriers. The change in the force constants is cut off beyond the nearest atoms, in every method alike. Against r²SCAN's own forces for a frozen sound wave, on ten dopants, that put the bonds' part of the scattering off by about 10% in the middle of the acoustic band, and by a typical factor of 1.5 (2.7 at worst) at the lowest frequencies tested, either way. Against published calculations of 12 defects, r²SCAN's added resistivity is within 40% for nine. For three shallow dopants it's about two to four times smaller than theirs, which we haven't explained."}, "results": {"r²SCAN": {"mean_conductivity_at_300_K_without_free_carriers_W_per_m_K": {"pure": 452, "1e17 per cm³": 448, "1e18 per cm³": 421, "1e19 per cm³": 316, "1e20 per cm³": 159, "1e21 per cm³": 60.3}, "defects_per_cm3_that_lower_it_by": {"a tenth": 1.7e+18, "half": 3.6e+19}, "with_1e20_defects_per_cm3": {"fall_at_300_K_percent": 65, "added_thermal_resistivity_at_300_K_m_K_per_kW": 4.1, "conductivity_at_300_K_with_part_of_the_scattering_W_per_m_K": {"the change of mass alone": 201, "the change of the bonds alone": 225}, "other_conductivities_W_per_m_K": {"at 200 K": {"pure": 903, "with_defects": 262}, "at 400 K": {"pure": 297, "with_defects": 120}, "at 600 K": {"pure": 177, "with_defects": 84.7}, "with boundaries that limit free paths to 20 nm, at 300 K": {"pure": 34.1, "with_defects": 25.6}, "with boundaries that limit free paths to 100 nm, at 300 K": {"pure": 105, "with_defects": 54.3}, "with boundaries that limit free paths to 1000 nm, at 300 K": {"pure": 272, "with_defects": 92.9}}, "below_which_half_of_the_heat_is_carried_by_relaxation_times_at_300_K": {"frequency_THz": {"pure": 5.7}, "free_path_nm": {"pure": 540}}, "mean_scattering_rates_of_phonons_at_300_K_per_ns": {"1.5 THz": {"by_the_defects": 0.14, "by_their_mass_alone": 0.065, "by_their_bonds_alone": 0.072, "in_the_pure_crystal": 2.3}, "2 THz": {"by_the_defects": 0.48, "by_their_mass_alone": 0.22, "by_their_bonds_alone": 0.23, "in_the_pure_crystal": 4.8}, "3 THz": {"by_the_defects": 3.2, "by_their_mass_alone": 1.4, "by_their_bonds_alone": 1.2, "in_the_pure_crystal": 7.2}, "4 THz": {"by_the_defects": 19, "by_their_mass_alone": 6.8, "by_their_bonds_alone": 4.3, "in_the_pure_crystal": 6.8}, "6 THz": {"by_the_defects": 220, "by_their_mass_alone": 130, "by_their_bonds_alone": 46, "in_the_pure_crystal": 15}, "8 THz": {"by_the_defects": 160, "by_their_mass_alone": 82, "by_their_bonds_alone": 160, "in_the_pure_crystal": 36}}}, "lowest_resonance": {"frequency_THz": 5.5}, "the_guest's_neighbours": [{"to": "4 P", "distance_Å": 2.14, "stretching_constant_eV_per_Å2": 15.4}], "B's_neighbours_in_the_pure_crystal": [{"to": "4 P", "distance_Å": 1.96, "stretching_constant_eV_per_Å2": 9.3}], "principal_stiffnesses_against_moving_that_atom_alone_eV_per_Å2": {"Cr": [26.6, 26.6, 26.6], "B in the pure crystal": [19.9, 19.9, 19.9]}}, "HSE06": {"mean_conductivity_at_300_K_without_free_carriers_W_per_m_K": {"pure": 513, "1e17 per cm³": 508, "1e18 per cm³": 474, "1e19 per cm³": 344, "1e20 per cm³": 167, "1e21 per cm³": 63.1}, "defects_per_cm3_that_lower_it_by": {"a tenth": 1.4e+18, "half": 3e+19}, "with_1e20_defects_per_cm3": {"fall_at_300_K_percent": 67, "added_thermal_resistivity_at_300_K_m_K_per_kW": 4.0, "conductivity_at_300_K_with_part_of_the_scattering_W_per_m_K": {"the change of mass alone": 219, "the change of the bonds alone": 229}, "other_conductivities_W_per_m_K": {"at 200 K": {"pure": 1010, "with_defects": 275}, "at 400 K": {"pure": 339, "with_defects": 126}, "at 600 K": {"pure": 202, "with_defects": 89.7}, "with boundaries that limit free paths to 20 nm, at 300 K": {"pure": 35.3, "with_defects": 26.2}, "with boundaries that limit free paths to 100 nm, at 300 K": {"pure": 112, "with_defects": 55.8}, "with boundaries that limit free paths to 1000 nm, at 300 K": {"pure": 305, "with_defects": 95.5}}, "below_which_half_of_the_heat_is_carried_by_relaxation_times_at_300_K": {"frequency_THz": {"pure": 5.9}, "free_path_nm": {"pure": 550}}, "mean_scattering_rates_of_phonons_at_300_K_per_ns": {"1.5 THz": {"by_the_defects": 0.16, "by_their_mass_alone": 0.063, "by_their_bonds_alone": 0.088, "in_the_pure_crystal": 2.2}, "2 THz": {"by_the_defects": 0.53, "by_their_mass_alone": 0.22, "by_their_bonds_alone": 0.28, "in_the_pure_crystal": 4.2}, "3 THz": {"by_the_defects": 3.5, "by_their_mass_alone": 1.4, "by_their_bonds_alone": 1.5, "in_the_pure_crystal": 6.2}, "4 THz": {"by_the_defects": 21, "by_their_mass_alone": 6.6, "by_their_bonds_alone": 5.4, "in_the_pure_crystal": 6.6}, "6 THz": {"by_the_defects": 210, "by_their_mass_alone": 120, "by_their_bonds_alone": 63, "in_the_pure_crystal": 12}, "8 THz": {"by_the_defects": 170, "by_their_mass_alone": 81, "by_their_bonds_alone": 180, "in_the_pure_crystal": 32}}}, "lowest_resonance": {"frequency_THz": 5.4}, "the_guest's_neighbours": [{"to": "4 P", "distance_Å": 2.13, "stretching_constant_eV_per_Å2": 15.8}], "B's_neighbours_in_the_pure_crystal": [{"to": "4 P", "distance_Å": 1.96, "stretching_constant_eV_per_Å2": 10.1}], "principal_stiffnesses_against_moving_that_atom_alone_eV_per_Å2": {"Cr": [26.3, 26.3, 26.3], "B in the pure crystal": [21.0, 21.0, 21.0]}}, "PBEsol": {"mean_conductivity_at_300_K_without_free_carriers_W_per_m_K": {"pure": 475, "1e17 per cm³": 471, "1e18 per cm³": 439, "1e19 per cm³": 320, "1e20 per cm³": 157, "1e21 per cm³": 60.1}, "defects_per_cm3_that_lower_it_by": {"a tenth": 1.4e+18, "half": 3e+19}, "with_1e20_defects_per_cm3": {"fall_at_300_K_percent": 67, "added_thermal_resistivity_at_300_K_m_K_per_kW": 4.3, "conductivity_at_300_K_with_part_of_the_scattering_W_per_m_K": {"the change of mass alone": 206, "the change of the bonds alone": 217}, "other_conductivities_W_per_m_K": {"at 200 K": {"pure": 938, "with_defects": 259}, "at 400 K": {"pure": 314, "with_defects": 118}, "at 600 K": {"pure": 187, "with_defects": 83.2}, "with boundaries that limit free paths to 20 nm, at 300 K": {"pure": 33.5, "with_defects": 25.1}, "with boundaries that limit free paths to 100 nm, at 300 K": {"pure": 104, "with_defects": 52.9}, "with boundaries that limit free paths to 1000 nm, at 300 K": {"pure": 280, "with_defects": 89.7}}, "below_which_half_of_the_heat_is_carried_by_relaxation_times_at_300_K": {"frequency_THz": {"pure": 5.5}, "free_path_nm": {"pure": 600}}, "mean_scattering_rates_of_phonons_at_300_K_per_ns": {"1.5 THz": {"by_the_defects": 0.17, "by_their_mass_alone": 0.072, "by_their_bonds_alone": 0.092, "in_the_pure_crystal": 2.5}, "2 THz": {"by_the_defects": 0.6, "by_their_mass_alone": 0.25, "by_their_bonds_alone": 0.3, "in_the_pure_crystal": 4.5}, "3 THz": {"by_the_defects": 4.4, "by_their_mass_alone": 1.7, "by_their_bonds_alone": 1.6, "in_the_pure_crystal": 5.9}, "4 THz": {"by_the_defects": 41, "by_their_mass_alone": 8.3, "by_their_bonds_alone": 5.9, "in_the_pure_crystal": 6.4}, "6 THz": {"by_the_defects": 140, "by_their_mass_alone": 130, "by_their_bonds_alone": 130, "in_the_pure_crystal": 13}, "8 THz": {"by_the_defects": 150, "by_their_mass_alone": 69, "by_their_bonds_alone": 160, "in_the_pure_crystal": 41}}}, "lowest_resonance": {"frequency_THz": 4.9}, "the_guest's_neighbours": [{"to": "4 P", "distance_Å": 2.12, "stretching_constant_eV_per_Å2": 15.9}], "B's_neighbours_in_the_pure_crystal": [{"to": "4 P", "distance_Å": 1.96, "stretching_constant_eV_per_Å2": 9.5}], "principal_stiffnesses_against_moving_that_atom_alone_eV_per_Å2": {"Cr": [25.5, 25.5, 25.5], "B in the pure crystal": [19.6, 19.6, 19.6]}}}, "agreement": "At 300 K, 1e20 of these defects per cm³ lower the mean conductivity by 65% in r²SCAN, 67% in HSE06 and 67% in PBEsol. So the methods agree closely on the added resistivity, whose largest value is 1.06 times the smallest. Beside that of the B that it replaces, the guest's mean stiffness is 33% higher in r²SCAN, 25% higher in HSE06 and 30% higher in PBEsol. In every method the changes of mass and of the bonds scatter about equally. The lowest resonance is at 5.5 THz in r²SCAN, 5.4 THz in HSE06 and 4.9 THz in PBEsol.", "structure": {"host": {"cell_in_Å": {"r²SCAN": {"a": 4.532}, "HSE06": {"a": 4.516}, "PBEsol": {"a": 4.521}}, "sites_in_r²SCAN": [["B", "4a", 0.0, 0.0, 0.0], ["P", "4c", 0.25, 0.25, 0.25]], "starting_structure": "a measured one from the Crystallography Open Database"}, "the_guest's_place_in_r²SCAN_as_fractions_of_the_cell": [0.999, 0.999, 0.001], "nearby_atoms_in_r²SCAN_in_Å_from_the_guest_with_x_along_a_and_y_in_the_plane_of_a_and_b": [["Cr", 0.0, 0.0, 0.0], ["P", 1.24, 1.24, 1.23], ["P", -1.23, -1.24, 1.23], ["P", -1.23, 1.24, -1.24], ["P", 1.24, -1.23, -1.24], ["B", 2.31, 2.31, 0.0], ["B", -2.3, -2.3, 0.0], ["B", -2.3, 0.01, -2.31], ["B", 0.0, 2.31, -2.31], ["B", 2.31, 0.01, 2.3], ["B", 0.0, -2.3, 2.3], ["B", 2.31, -2.3, -0.01], ["B", 0.01, -2.3, -2.31], ["B", 2.31, 0.0, -2.31], ["B", -2.3, 2.31, -0.01], ["B", -2.3, 0.0, 2.3], ["B", 0.01, 2.31, 2.3]]}, "notes": {"on all the methods": ["These values are for this defect alone, spread at random, with no clusters or precipitates. The higher concentrations may be far more than the crystal can dissolve.", "A charged defect comes with free carriers or with other defects that balance its charge, and their own scattering is left out, as is any heat that carriers conduct. For a shallow dopant, the free carriers can scatter more than the dopant does.", "Spin–orbit coupling is left out.", "In r²SCAN, the added resistivity at 1e20 per cm³ changes by 0.25% without the finest mesh of wavevectors, by relaxation times, and by 2.5% if the second neighbours' own force constants come from the strain alone.", "In the small supercell, one k-point leaves a force of up to 0.17 eV/Å in r²SCAN on the structure that was relaxed with several. So the defect feels its periodic images strongly there, and the other methods' differences from r²SCAN are less sure.", "The pure crystal's own force constants and scattering rates were calculated once beforehand, in 77 core-hours, which the runs below leave out.", "VASP prints its BRMIX warning once in a charged cell's first, rough run, since that starts from neutral atoms' density. That one is harmless."]}, "run_times": ["r²SCAN relaxation in VASP (64 atoms): 134 s on 32 vCPUs (AMD EPYC).", "r²SCAN relaxation in VASP, 2 runs (64 to 216 atoms): 37 to 958 s each on 16 vCPUs (AMD EPYC).", "r²SCAN force constants in VASP, 3 runs (64 to 216 atoms): 368 to 1,755 s each on 16 vCPUs (AMD EPYC).", "the change in the force constants, and the supercell's stability, 4 runs: 1 to 2 s each on 4 vCPUs (AMD EPYC).", "the T-matrix, and the Boltzmann equation in phono3py, 3 runs: 286 to 512 s each on 16 vCPUs (AMD EPYC, Intel Xeon).", "the scattering's phase shifts, for any resonances, 3 runs: 88 to 116 s each on 16 vCPUs (AMD EPYC).", "HSE06 relaxation in VASP (64 atoms): 364 s on 16 vCPUs (AMD EPYC).", "HSE06 force constants in VASP (64 atoms): 1,120 s on 16 vCPUs (AMD EPYC).", "PBEsol relaxation in VASP (64 atoms): 51 s on 16 vCPUs (AMD EPYC).", "PBEsol force constants in VASP (64 atoms): 130 s on 16 vCPUs (AMD EPYC)."]}